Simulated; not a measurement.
{"step": "Mo((CH3)3CN)2(N(CH3)2)* → Mo((CH3)3CN)2* + N(CH3)2*", "face": "tetragonal MoSi₂(110)", "about": "Part of a network of reactions for the thermal atomic layer deposition of MoSi2 on itself. The slab was cut from the crystal at rev-vdW-DF2's lattice (a = 3.215, c = 7.867 Å), and is 6.8 Å thick, with its lowest 50% of atoms held and Mo and Si outermost. In rev-vdW-DF2 its surface energy is 8% above that of the lowest face that was tried, (112), at chemical potentials midway between those of the film's equilibria with its two neighbouring solids. In rev-vdW-DF2's tests of this slab with Cl, CO and an adatom, a finer k-mesh than the energies' moved an energy of adsorption by up to 0.005 eV (0.2%), a wider cell (where the site was the same) by 0.007 eV (0.3%), and more held layers by 0.04 eV (2.1%), where the percentages are of those energies' mean size. The film is taken to be this form of the crystal, though it may grow in another, or be amorphous.", "method": "Plane-wave PAW DFT in our DFT code. rev-vdW-DF2 made the structures and vibrations, from starts that learned potentials proposed, and r²SCAN+rVV10, optB88-vdW and RPBE are single points on those structures. optB88-vdW is close kin to rev-vdW-DF2, so their agreement shows little, and RPBE has no dispersion, so it binds large fragments too weakly. A star marks what is adsorbed. Each fragment is alone in its cell on a clean face, where a film that grows is crowded and rough. Energies are electronic, with no zero-point energy unless they say so. The slab is Mo36Si72, with its lowest 54 atoms held, in a cell of 1.61 nm² by 25 Å, with a dipole correction. Its k-mesh is 2×2 shifted for structures and 3×3 shifted for energies, which are extrapolated from a Gaussian smearing of 0.2 eV. Each energy had a search for lower electronic states. rev-vdW-DF2's also tested for a magnet, and the other methods have spin only where it found one. Wavenumbers are with the slab held still, so by the reduced mass the stretch of a bond to one of its atoms is too low, by up to about half where that atom is much the lighter. Reactants and products are each at their lowest found, and apart, from runs that aren't among those timed here. Atoms count as bonded within 1.22 times the sum of their covalent radii plus 0.1 Å, and hollows of different stacking aren't told apart.", "search": "The learned potential PET-MAD began 18 scans and 40 guesses with the bonds half made, and refined the lowest, which it also tried at 24 other places. Another learned potential climbed from 32 copies of the lowest tops. DFT tried 2 of the lowest paths, and a lower one may exist. Moves between sites and conformers are taken to be faster than the step. One calculator jumped between all these structures, which is the likely cause of any warning on its trajectory's energy.", "known_errors": ["Against 15 barriers of small molecules on Ru, Rh, Ir and NiAl, derived from measurements (three are those of functionals that match molecular beams, one of them RPBE), the mean absolute error was 0.41 eV (46% of the mean size) in rev-vdW-DF2, 0.50 (55%) in r²SCAN+rVV10, 0.35 (39%) in optB88-vdW and 0.16 (18%) in RPBE. On average rev-vdW-DF2 put the 7 from the gas 0.56 eV (77%) too low, the 5 splittings on the surface 0.29 eV (31%) too low and the 3 recombinations 0.28 eV (22%) too high. In rev-vdW-DF2, 29 differences between them of over 0.2 eV (0.87 on average) were 58% off, and 86% had the right sign. So rev-vdW-DF2 missed our pass mark (0.2 eV and 25%, with differences under 50% off and 85% right in sign). RPBE met it. Trends between faces are barely tested. No measured case had a halogen, a precursor or a large ligand, or was on Mo or a silicide.", "In all 26 whole reactions that were checked against tabulated enthalpies (of metal halides, carbonyls and RuO₄), all four methods put the way from the gaseous precursor to the film too far uphill, by a mean 1.6 to 1.9 eV a molecule (47% to 57% of the mean size). Their spread doesn't show this error, and how it's shared among the steps is unknown.", "A random 162 steps were searched again on PET-MAD alone, about three times as hard and from another seed. In rev-vdW-DF2 its top was over 0.1 eV lower (about 14% of a typical barrier) in 24, and that much higher in 11. Only 10 of the lower ones were converged saddles that lead to the products, and those were at most 0.5 eV lower.", "As a test of the program alone, VASP made r²SCAN+rVV10 single points on the same structures for 1099 steps of smaller fragments without spin. Its barriers differed from our DFT code's by a mean 0.004 eV (0.6% of their mean size), and by at most 0.03."], "outcome": "The top is a saddle that was converged on DFT's forces, with a negative curvature along its mode. DFT relaxations from its two sides gave the structures before and after it. Those could stop at 0.05 eV/Å, so either may be a shelf and no true minimum.", "top_above_the_reactants_eV": {"rev-vdW-DF2": 0.42, "r²SCAN+rVV10": 0.54, "optB88-vdW": 0.42, "RPBE": 0.58, "range": "0.16 eV, 33% of their mean size (0.12 eV without RPBE)"}, "reaction_energy_eV": {"rev-vdW-DF2": -0.13, "r²SCAN+rVV10": -0.07, "optB88-vdW": -0.1, "RPBE": -0.31, "range": "0.24 eV, 157% of their mean size (0.06 eV without RPBE)", "signs": "agree"}, "rates": {"about": "By transition-state theory, at kT/h over the highest in free energy of the top and the two sides, with no tunnelling, diffusion or count of equivalent paths. Where two fragments meet, a constant is per site, and is to be multiplied by both coverages. The adsorbate's atoms vibrate harmonically on a rigid slab, with imaginary modes and those under 50 cm⁻¹ raised to that, which understates the entropy of what is loosely bound.", "°C": [200, 300, 400], "forward": {"rev-vdW-DF2_zero_point_change_to_the_top_eV": -0.05, "rev-vdW-DF2_prefactor_over_the_top_at_300_°C_per_s": "1.7e+13", "log10_rate_constant_per_s": {"rev-vdW-DF2": [9.3, 10.0, 10.6], "r²SCAN+rVV10": [8.0, 8.9, 9.6], "optB88-vdW": [9.3, 10.0, 10.5], "RPBE": [7.6, 8.6, 9.3], "range": [1.7, 1.4, 1.3], "range_without_RPBE": [1.3, 1.1, 1.0]}}, "backward": {"rev-vdW-DF2_zero_point_change_to_the_top_eV": 0.0, "rev-vdW-DF2_prefactor_over_the_top_at_300_°C_per_s": "3.0e+11", "log10_rate_constant_per_s": {"rev-vdW-DF2": [5.7, 6.7, 7.4], "r²SCAN+rVV10": [5.0, 6.1, 6.9], "optB88-vdW": [6.0, 7.0, 7.6], "RPBE": [2.1, 3.7, 4.9], "range": [3.9, 3.3, 2.7], "range_without_RPBE": [1.0, 0.9, 0.7]}}}, "in_rev-vdW-DF2": {"apart": {"Mo((CH3)3CN)2(N(CH3)2)*": "Mo to 2 Mo and 2 Si; H to 1 Mo; N to 1 Mo (×2)", "Mo((CH3)3CN)2*": "Mo to 2 Mo and 2 Si; N to 1 Mo (×2)", "N(CH3)2*": "N to 1 Mo"}, "along_the_path": {"before": {"eV_against_the_top_on_the_structures_mesh": -0.13, "parting_Mo1–N34_Å": 2.37, "bonded": "Mo to 2 Mo and 2 Si; N to 1 Mo (×3)"}, "top": {"eV_against_the_top_on_the_structures_mesh": 0.0, "parting_Mo1–N34_Å": 2.97, "bonded": "Mo to 2 Mo and 2 Si; N to 1 Mo (×3)"}, "after": {"eV_against_the_top_on_the_structures_mesh": -0.36, "parting_Mo1–N34_Å": 4.07, "bonded": "Mo to 2 Mo and 2 Si; N to 1 Mo (×3)"}}, "at_the_top": {"bonds_to_the_slab_Å": {"Mo1–Si(s)": [2.35, 2.42], "Mo1–Mo(s)": [2.86, 2.9], "N15–Mo(s)": [2.04], "N29–Mo(s)": [2.06], "N34–Mo(s)": [2.24]}, "own_bonds_Å": {"C2–C6": 1.54, "C6–C7": 1.54, "C6–C11": 1.53, "Mo1–N15": 1.97, "C6–N15": 1.47, "C16–C20": 1.53, "C20–C21": 1.54, "C20–C25": 1.54, "Mo1–N29": 1.97, "C20–N29": 1.48, "C30–N34": 1.46, "N34–C35": 1.46}, "bader_charge_e": -1.18, "bader_charges_e": {"Mo1": 0.9, "C2": 0.01, "C6": 0.36, "C7": 0.0, "C11": 0.02, "N15": -1.12, "C16": 0.02, "C20": 0.36, "C21": 0.01, "C25": 0.01, "N29": -1.12, "C30": 0.32, "N34": -1.04, "C35": 0.33}, "work_function_eV": {"clean": 4.45, "with_it": 3.74}, "d_band_centre_of_the_bonded_atoms_when_clean_eV": -0.11, "largest_move_of_a_slab_atom_Å": 0.23, "wavenumbers_cm-1": "141i 31 51 60 67 72 101 121 135 142 159 170 175 180 192 204 213 228 239 246 250 265 272 272 281 292 300 303 336 355 364 381 391 486 490 500 507 510 573 596 768 778 888 890 891 894 901 921 930 939 970 995 1001 1004 1007 1024 1058 1079 1126 1157 1164 1171 1187 1191 1195 1199 1327 1333 1333 1335 1360 1364 1373 1389 1394 1409 1412 1415 1416 1421 1423 1425 1430 1433 1435 1436 1442 1448 1449 1463 2824 2831 2875 2880 2914 2922 2923 2926 2928 2930 2933 2938 2991 2993 2995 2996 2997 3000 3003 3004 3006 3009 3010 3027", "structure_Å": "Mo1 0.00 0.00 1.86; C2 0.30 3.68 3.45; H3 1.30 3.23 3.33; H4 0.25 4.17 4.43; H5 0.17 4.45 2.68; C6 -0.79 2.61 3.34; C7 -0.63 1.64 4.52; H8 0.40 1.26 4.55; H9 -0.82 2.14 5.48; H10 -1.33 0.79 4.44; C11 -2.18 3.26 3.42; H12 -2.30 4.01 2.62; H13 -2.98 2.51 3.31; H14 -2.30 3.77 4.39; N15 -0.65 1.85 2.09; C16 1.73 -3.59 3.40; H17 2.28 -4.07 2.58; H18 0.68 -3.90 3.35; H19 2.16 -3.96 4.35; C20 1.86 -2.06 3.33; C21 1.19 -1.45 4.57; H22 1.41 -0.37 4.63; H23 0.10 -1.60 4.55; H24 1.58 -1.90 5.50; C25 3.35 -1.66 3.36; H26 3.80 -1.95 4.32; H27 3.91 -2.17 2.55; H28 3.46 -0.57 3.23; N29 1.21 -1.53 2.12; C30 -2.19 -2.61 2.87; H31 -3.01 -3.36 2.96; H32 -1.89 -2.32 3.89; H33 -1.34 -3.13 2.40; N34 -2.58 -1.45 2.08; C35 -3.45 -0.59 2.87; H36 -3.50 0.42 2.42; H37 -4.49 -0.97 2.92; H38 -3.08 -0.49 3.91; Si(s) -1.03 -0.65 -0.16; Si(s) 1.46 0.89 0.14; Mo(s) -0.97 2.09 0.09; Mo(s) 1.26 -1.87 0.09; Mo(s) -3.24 -1.86 -0.02"}}, "notes": ["Whatever has over nine atoms other than H is in a wider cell than the rest. Each energy is taken against its own cell's clean slab."], "run_times": ["a search for a fragment's poses with the learned potential PET-MAD (146 atoms): 2,188 s on 16 vCPUs (Intel Xeon).", "a search for a step's saddles with the learned potential PET-MAD (146 atoms): 2,632 s on 16 vCPUs (Intel Xeon).", "rev-vdW-DF2 search for a saddle and its ends in our DFT code, with the learned potential PET-MAD choosing the steps (146 atoms): 3,155 s on 16 vCPUs (Intel Xeon).", "rev-vdW-DF2 relaxation of a slab in our DFT code (108 atoms): 53 s on 16 vCPUs (Intel Xeon).", "rev-vdW-DF2 single point on a slab in our DFT code, with a search for lower electronic states, 3 runs (108 to 146 atoms): 39 to 1,639 s each on 16 vCPUs (AMD EPYC, Intel Xeon).", "r²SCAN+rVV10 single point on a slab in our DFT code, with a search for lower electronic states, 2 runs (108 to 146 atoms): 594 to 975 s each on 16 vCPUs (Intel Xeon).", "optB88-vdW single point on a slab in our DFT code, with a search for lower electronic states, 2 runs (108 to 146 atoms): 76 to 134 s each on 16 vCPUs (AMD EPYC).", "RPBE single point on a slab in our DFT code, with a search for lower electronic states, 2 runs (108 to 146 atoms): 95 to 125 s each on 16 vCPUs (Intel Xeon).", "searches for saddles and their ends with a learned potential, and not DFT (146 atoms): 27 s on one shared H100.", "rev-vdW-DF2 force constants of an adsorbate by finite differences in our DFT code, 7 runs (146 atoms): 610 to 2,282 s each on 16 vCPUs (AMD EPYC, Intel Xeon)."]}